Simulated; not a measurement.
{"formula": "Sr2ZnN2", "space_group": "I4/mmm", "property": "point defect", "of": {"defect": "Eu on Sr's site"}, "method": {"name": "HSE06 supercell at one k-point, with the atoms held where r²SCAN left them after a search in PBEsol, and corrected for its size", "program": "VASP 6.6.1, with our DFT code for the band gap and the permittivities, and pydefect 0.10.1 for the correction", "known_error": "Levels of a 4f shell weren't checked against measurement, but in r²SCAN Eu's lay 1.1 and 2.9 eV nearer the valence band, in two crystals, than an empirical model of spectra puts them."}, "notes": ["VASP then ran HSE06 on five of the defect's structures and on the perfect cell, with the atoms held. Those are the states that were stable in r²SCAN or might become so, with any other spin that lay lowest in PBEsol but that neither of the two could hold, and the hybrid hasn't tested any other charge. The valence-band top is the perfect cell's highest level, moved by r²SCAN's step from its k-point to the true top, and the gap of 1.7 eV is HSE06's by our DFT code.", "Each charge's spin was set by Hund's rule.", "The remaining notes are on the crystal's structure and ground state.", "The gap in r²SCAN is typically 20 to 30% too narrow, by our tests."], "caution": "Some of these results are doubtful; see the notes after them.", "structure": {"cell": {"a": 3.853, "c": 12.773}, "sites": [["Sr", "4e", 0, 0, 0.3415], ["Zn", "2a", 0, 0, 0], ["N", "4e", 0, 0, 0.1425]], "relaxed_in": "r²SCAN", "starting_structure": "a measured one from the Crystallography Open Database"}, "values": {"stable_charges": null, "transition_levels": null}, "ground_state": {"method": "r²SCAN", "program": "our DFT code", "energy_above_hull_meV_per_atom": 0, "magnetic_order": "none"}, "notes_on_the_results": {"notes": ["Charges from +3 to −1 were calculated, in a supercell of 60 atoms whose images lie 10.9 Å apart. There, at one mean-value k-point, away from Γ, VASP relaxed 17 defect structures with PBEsol, and then, with r²SCAN, the best at each charge that the defect held. A relaxation stops, often at its first step in the second functional, once it is predicted to gain under 4 meV more in the first or 8 meV in the second, and that gain is counted. One that runs out of steps may have up to 50 meV left. The size correction (after Kumagai and Oba) uses a static permittivity of 15.4.", "Its levels in HSE06 aren't settled, since not every run finished soundly.", "Counting from the valence-band top, the study from r²SCAN's energies, in the same gap, has (+1/0) at 1.04 eV.", "These further numbers aren't settled. By HSE06's own states, at +2, +1 and 0, the charge is +1 throughout the gap."]}, "run_times": {"this_property": ["Our DFT code, r²SCAN single point (5 atoms, 100 k-points): 5 s on 4 vCPUs (AMD EPYC).", "Our DFT code, HSE06 single point with band energies (5 atoms, 147 k-points, bands at 3 k-points): 39 s on 16 vCPUs (AMD EPYC).", "Our DFT code, r²SCAN single point with band energies (5 atoms, 243 k-points, bands at 4 k-points): 7 s on 4 vCPUs (AMD EPYC).", "Our DFT code, r²SCAN DFPT Γ-point phonons, permittivity and Born charges with their ground state (5 atoms, 243 k-points, further k-points of its own for the field's response): 18 s on 16 vCPUs (AMD EPYC).", "pydefect, finite-size charge corrections, 22 runs: 2 to 4 s each on 4 vCPUs, summing to 58 s.", "Its runs, timed or not, include those on the perfect crystal, and the semilocal search for the defect's structures."]}}